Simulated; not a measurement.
{"formula": "SrCaN2", "space_group": "C2/m", "property": "phonon spectrum", "method": {"name": "harmonic phonons by finite displacements in r²SCAN", "program": "The DFT code for the forces and phonopy 4.13 for the interpolation, with our own scripts for the force constants and sums", "known_error": "In our tests of r²SCAN on magnetic insulators, mostly with a U, the highest optical frequency at Γ, without any longitudinal shift, was typically 1% from the measured one and at worst 35% (17 crystals), and the entropy, which lacks the spins' part, up to 22% too low (4)."}, "notes": ["The force constants are from frozen waves at 8 distinct wavevectors, on a superlattice that is at least 7 Å across.", "Its magnetic state has less symmetry than its space group, as has any distortion that comes with it, which can split modes, and where it makes two kinds of one named point, the softer is listed.", "On a superlattice under 10 Å across the displacements may be off by 5% or more, since it has few of the long waves on which they rest.", "The sums over the modes are given whether or not the crystal survives to each temperature, and leave out anharmonicity, thermal expansion and the spins' part.", "An instability between the calculated wavevectors could be missed, as could a weak one to a uniform strain.", "The Debye temperature is that of a Debye spectrum with the same mean frequency, and can lie far from the usual one, which rests on the sound waves.", "The dispersion's lines are in the reciprocal axes of the conventional cell, and run from Γ up to the wave that doubles the primitive cell. A point with * is interpolated, which is least sure for the lowest branches, and can make a real mode imaginary. On a superlattice under 10 Å across, a low mode with * can be off by half or more, as one was in our test of HfVGe. The moments make some equivalent directions unlike. Each line is only one of those, and its indices don't say which. Without the LO–TO splitting, its longitudinal modes may be too low at ζ = 0, and any interpolated point is less sure.", "Wavevectors q are in the reciprocal axes of the conventional cell.", "The remaining notes are on the crystal's structure and ground state.", "r²SCAN can choose the wrong magnetic order, or give one to a crystal that really has none."], "caution": "Some of these results are doubtful; see the notes after them.", "values": {"has_imaginary_modes": false, "highest_frequency_cm-1": 1498, "optical_frequencies_at_gamma_cm-1": [115, 123, 133, 139, 145, 184, 194, 211, 216, 227, 281, 310, 314, 314, 315, 318, 321, 336, 426, 453, 1498], "frequencies_at_zone_boundary_cm-1": {"q = (0, 0, 1/2)": [51, 67, 107, 108, 109, 118, 142, 183, 186, 198, 200, 204, 212, 236, 309, 310, 313, 319, 340, 363, 388, 445, 454, 1493], "q = (1, 0, 0)": [55, 62, 95, 100, 106, 131, 132, 175, 184, 195, 199, 207, 230, 261, 303, 308, 309, 315, 318, 332, 382, 455, 465, 1496], "q = (1, 0, 1/2)": [61, 86, 88, 101, 110, 127, 134, 144, 186, 191, 194, 212, 221, 289, 309, 312, 314, 319, 326, 376, 377, 441, 446, 1488], "q = (1/2, 1/2, 1/2)": [108, 109, 120, 126, 136, 146, 155, 190, 197, 216, 221, 225, 261, 273, 283, 295, 305, 316, 316, 327, 346, 455, 456, 1447], "q = (1/2, 1/2, 0)": [110, 113, 119, 122, 154, 165, 166, 190, 198, 200, 216, 227, 257, 274, 287, 302, 304, 322, 336, 354, 355, 440, 440, 1448]}, "dispersion_cm-1": {"(ζ, 0, 0)": {"ζ = 0": [0, 0, 0, 115, 123, 133, 139, 145, 184, 194, 211, 216, 227, 281, 310, 314, 314, 315, 318, 321, 336, 426, 453, 1498], "ζ = 1/4*": [18, 19, 36, 114, 122, 133, 138, 148, 184, 194, 207, 220, 228, 277, 305, 309, 313, 315, 318, 328, 343, 433, 453, 1497], "ζ = 1/2*": [35, 38, 67, 109, 118, 132, 134, 156, 184, 195, 203, 221, 230, 267, 301, 309, 312, 315, 318, 331, 360, 447, 454, 1497], "ζ = 3/4*": [49, 54, 87, 103, 111, 132, 132, 167, 184, 195, 200, 214, 230, 261, 302, 309, 310, 315, 318, 332, 376, 455, 460, 1496], "ζ = 1": [55, 62, 95, 100, 106, 131, 132, 175, 184, 195, 199, 207, 230, 261, 303, 308, 309, 315, 318, 332, 382, 455, 465, 1496]}, "(0, ζ, 0)": {"ζ = 0": [0, 0, 0, 115, 123, 133, 139, 145, 184, 194, 211, 216, 227, 281, 310, 314, 314, 315, 318, 321, 336, 426, 453, 1498], "ζ = 1/4*": [57, 72, 107, 127, 137, 142, 146, 170, 186, 208, 214, 221, 234, 283, 298, 303, 312, 319, 334, 371, 380, 387, 423, 1474], "ζ = 1/2*": [112, 112, 119, 122, 152, 167, 168, 183, 199, 201, 219, 230, 252, 276, 282, 301, 305, 326, 337, 348, 361, 439, 441, 1449], "ζ = 3/4*": [81, 88, 109, 115, 141, 142, 164, 171, 195, 198, 208, 225, 243, 253, 282, 305, 311, 332, 361, 377, 384, 417, 421, 1472], "ζ = 1": [55, 62, 95, 100, 106, 131, 132, 175, 184, 195, 199, 207, 230, 261, 303, 308, 309, 315, 318, 332, 382, 455, 465, 1496]}, "(0, 0, ζ)": {"ζ = 0": [0, 0, 0, 115, 123, 133, 139, 145, 184, 194, 211, 216, 227, 281, 310, 314, 314, 315, 318, 321, 336, 426, 453, 1498], "ζ = 1/8*": [17, 22, 38, 115, 126, 130, 131, 152, 184, 195, 207, 218, 226, 278, 308, 310, 315, 316, 318, 330, 349, 423, 457, 1497], "ζ = 1/4*": [34, 42, 73, 115, 121, 124, 133, 161, 183, 197, 203, 215, 222, 264, 307, 310, 314, 318, 325, 341, 379, 415, 464, 1495], "ζ = 3/8*": [46, 59, 98, 111, 113, 118, 139, 174, 183, 198, 201, 208, 217, 245, 309, 310, 314, 319, 337, 353, 395, 423, 464, 1494], "ζ = 1/2": [51, 67, 107, 108, 109, 118, 142, 183, 186, 198, 200, 204, 212, 236, 309, 310, 313, 319, 340, 363, 388, 445, 454, 1493]}}, "density_of_states": {"bin_width_cm-1": 100, "percent_of_modes": [8, 32, 22, 26, 8, 0, 0, 0, 0, 0, 0, 0, 0, 0, 4]}, "mean_frequency_cm-1": 289, "mean_frequency_by_element_cm-1": {"Sr": 131, "Ca": 218, "N": 404}, "debye_temperature_of_the_mean_frequency_K": 555, "widest_gap_cm-1": 979, "branch_groups": [{"branches": 23, "range_cm-1": [0, 468], "kinetic_energy_percent": {"N": 48, "Ca": 26, "Sr": 26}}, {"branches": 1, "range_cm-1": [1447, 1498], "kinetic_energy_percent": {"N": 100}}], "zero_point_energy_meV_per_atom": 53.8, "vibrational_free_energy_meV_per_atom": {"50 K": 54, "100 K": 51, "200 K": 39, "298 K": 17, "600 K": -88, "1000 K": -284}, "vibrational_entropy_J_per_K_mol_atoms": {"50 K": 1.7, "100 K": 6.7, "200 K": 17.0, "298 K": 25.0, "600 K": 40.7, "1000 K": 53.0}, "isochoric_heat_capacity_J_per_K_mol_atoms": {"50 K": 4.0, "100 K": 10.9, "200 K": 18.5, "298 K": 21.2, "600 K": 23.6, "1000 K": 24.4}, "isochoric_specific_heat_at_298_K_J_per_g_K": 0.543, "mean_on_site_force_constant_N_per_m": {"Sr": 102, "Ca": 128, "N": 226}, "rms_displacement_along_one_axis_at_298_K_Å": {"Sr": 0.093, "Ca": 0.092, "N": 0.105}, "rms_displacement_along_one_axis_at_0_K_Å": {"Sr": 0.041, "Ca": 0.048, "N": 0.065}, "rms_displacement_by_axis_at_298_K_Å": {"Sr": {"a": 0.099, "b": 0.087, "c": 0.092}, "Ca": {"a": 0.1, "b": 0.09, "c": 0.086}, "N": {"a": 0.109, "b": 0.105, "c": 0.101}}}, "structure": {"cell": {"a": 13.348, "b": 3.723, "c": 6.477, "beta": 99.13}, "sites": [["Sr", "4i", 0.1387, 0, 0.3964], ["Ca", "4i", 0.3334, 0, 0.1266], ["N", "4i", 0.2593, 0, 0.7623], ["N", "4i", 0.4736, 0, 0.4119]], "relaxed_in": "r²SCAN", "starting_structure": "a calculated one, made by putting other elements into a structure from the Materials Project or the Crystallography Open Database and relaxing it with the learned potential PET-OMat"}, "ground_state": {"method": "r²SCAN", "program": "dft", "energy_above_hull_meV_per_atom": 5, "magnetic_order": "antiferromagnetic"}, "notes_on_the_results": {"notes": ["No Born charges could be had, so the LO–TO splitting is left out near Γ, and the top of each band of modes may be too low. So may the highest frequency, and any gap between the bands may be too wide or not be real.", "The zone's boundary is listed only where a wave doubles the cell. The softest mode there has 74% of its kinetic energy on Sr, 16% on N and 11% on Ca, and moves the atoms mostly along a. Sr moves furthest.", "The forces are those of its calculated antiferromagnetic order at 0 K.", "The remaining notes are on the crystal's structure and ground state.", "Where a spin is spread over several atoms, as here, the gap in r²SCAN was typically about half of HSE06's in our tests."]}, "run_times": {"this_property": ["r²SCAN single point, 109 runs (spin-polarised): from 19 s to 2.2 min (both of those: 16 atoms, 192 k-points) on 16 vCPUs (AMD EPYC), summing to 86 min.", "PBEsol single point (16 atoms, 36 k-points, spin-polarised): 16 s on 4 vCPUs (AMD EPYC).", "PBEsol single point (16 atoms, 150 k-points, spin-polarised): 19 s on 16 vCPUs (AMD EPYC).", "PBEsol relaxation (16 atoms, 64 k-points, spin-polarised, 6 steps): 14 s on 16 vCPUs (AMD EPYC).", "PBEsol single point with band energies, 3 runs (16 atoms, 150 k-points, spin-polarised): from 17 s (bands at 44 k-points) to 26 s (bands at 240 k-points) on 16 vCPUs (AMD EPYC), summing to 65 s.", "phonopy, phonon spectrum and thermal properties from given force constants (8 atoms): 2 s on 4 vCPUs (Intel Xeon).", "phonopy, phonon density of states from given force constants (8 atoms): 2 s on 4 vCPUs (Intel Xeon).", "phonopy, phonon dispersion from given force constants (8 atoms): 2 s on 4 vCPUs (Intel Xeon).", "Together these used 23 vCPU-hours."]}}